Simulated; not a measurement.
{"formula": "AgMnIrCl6", "space_group": "P-31c", "property": "effective masses", "method": {"name": "r²SCAN+U without spin–orbit coupling or phonons, as the bare bands' conductivity masses, averaged over each edge's carriers at 300 K", "program": "The DFT code and BoltzTraP2 26.3.1"}, "notes": ["A carrier's mass is the harmonic mean over directions.", "The distance to the next band is the least at one k-point, among the states within 0.1 eV of the edge.", "Spin–orbit coupling on its heavy atoms can change the masses markedly.", "The moments are held in their order, which a real crystal may have lost at 300 K. Another order, even of nearly the same energy, can halve or double a heavy mass.", "These masses can depend strongly on the U, and with the same U two codes differed by a quarter in one of our tests. Real carriers in such a crystal may hop as small polarons, which are left out.", "Coordinates of k are in the reciprocal axes of the conventional cell.", "The remaining notes are on the crystal's structure and ground state.", "In our tests on five chlorides and bromides, the gap in r²SCAN with a U was up to 1.5 eV too narrow.", "With spin–orbit coupling a gap in r²SCAN+U is usually too narrow, so it needn't be nearer the real one than the gap without.", "r²SCAN+U can choose the wrong magnetic order, or give one to a crystal that really has none."], "caution": "Some of these results are doubtful; see the notes after them.", "values": {"electron_mass_mₑ": 2.3, "electron_masses_by_direction_mₑ": {"in the ab plane": 3.8, "along c": 1.2}, "electron_density_of_states_mass_mₑ": 6.6, "effective_density_of_conduction_states_at_300_K_per_cm3": 4.2e+20, "conduction_bottom_at": "near k = (0.47, −0.21, 0.34)", "distance_to_the_next_conduction_band_of_its_spin_eV": 0.03, "hole_mass_mₑ": 4.3, "hole_masses_by_direction_mₑ": {"in the ab plane": 5.7, "along c": 2.8}, "hole_density_of_states_mass_mₑ": 12, "effective_density_of_valence_states_at_300_K_per_cm3": 1e+21, "valence_top_at": "near k = (0, 0, 0.05)", "distance_to_the_next_valence_band_of_its_spin_eV": 0.0}, "structure": {"cell": {"a": 6.306, "c": 11.825}, "sites": [["Ag", "2b", 0, 0, 0], ["Mn", "2c", "1/3", "2/3", 0.25], ["Ir", "2d", "2/3", "1/3", 0.25], ["Cl", "12i", 0.0217, 0.3675, 0.6346]], "relaxed_in": "r²SCAN+U (U = 1.7 eV on Mn)", "starting_structure": "a calculated one from the Alexandria database"}, "ground_state": {"method": "r²SCAN+U", "program": "dft", "energy_above_hull_meV_per_atom": 15, "magnetic_order": "antiferromagnetic", "kind_of_order_is_decided_in_this_method": false}, "notes_on_the_results": {"notes": ["The remaining notes are on the crystal's structure and ground state.", "The magnetic order is undecided, since the lowest states are too close to rank with confidence.", "The gap depends on the order: in r²SCAN+U and on the same k-points, another state, with a net moment of 5.0 μB per formula unit, has a gap that is 0.11 eV narrower."], "on_the_method": {"known_error": "We have no test on magnets or on bands as narrow as its holes', whose masses depend strongly on the functional and the U, and whose real carriers often hop as small polarons."}}, "run_times": {"this_property": ["r²SCAN+U single point with band energies, 6 runs (18 atoms, 144 k-points, spin-polarised): from 18 s (bands at 28 k-points) to 3.9 min (bands at 320 k-points) on 16 vCPUs, summing to 13 min.", "BoltzTraP2, band interpolation and Boltzmann transport (18 atoms, 20 bands, 429 irreducible k-points): 8 s on 4 vCPUs (Intel Xeon).", "Together these used 3.4 vCPU-hours."]}}